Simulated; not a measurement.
{"subject": "Diffusion of N along the Σ7 (321)[-111] symmetric tilt boundary of Cu (fcc)", "series": ["Solutes and the host's own atoms diffusing along the Σ7 (321)[-111] symmetric tilt boundary of Cu (fcc), in which the moving element changes", "Diffusion of N along grain boundaries of Cu (fcc), in which the boundary changes", "Diffusion of N along the Σ7 (321)[-111] symmetric tilt boundary of metals, in which the host changes"], "method": "Plane-wave PAW r²SCAN, at a cutoff of 510 eV, with no spin–orbit coupling, zero-point energy, tunnelling or entropy. The periodic cell has 200 sites and one defect, 9.1 Å from its images. Its size is fixed, as are the atoms at its second boundary, 12.2 Å away. The perfect crystal's cell has 108 sites, and meshes that are about as dense. A learned potential proposed the defect's forms and the hops between them, some of several atoms at once, within about 4.5 Å of the boundary. An optimiser of ours then relaxed on r²SCAN's forces the forms that might be lowest, and the forms and saddles of the lowest routes, aiming at 0.03 eV/Å, on 4 k-points and with a Gaussian smearing of 0.25 eV. Those runs had no spin. Hops in which atoms pass from site to site in a ring round the cell were left out. Each relaxed hop was traced from end to end, in steps that move no atom by more than about 1 Å, so a short one may have no points but its ends and its top. No frequencies were calculated. Each energy is a single point on 26 k-points, with a search for lower electronic states, extrapolated from a smearing of 0.15 eV. There the program solves a few k-points and interpolates to the rest, and the search's trials take a coarser mesh. The other methods are such single points on r²SCAN's deciding structures, on 26 k-points, scaled to their own volume of Cu: PBEsol (480 eV, lengths × 0.9964) and RPBE (480 eV, lengths × 1.0269). Lengths, charges and moments are r²SCAN's. A route is a chain of hops that carries N on without end, at least partly along the named direction, and its migration barrier is its highest point over that defect's lowest form. Each activation energy counts from the lowest state in its own cell, so where the boundary binds the mover it can have a higher one than the crystal and still carry more. An activation energy adds the cost of forming that defect from the lowest state of N in the same cell, with the host's atoms taken from or given to the perfect crystal. N was made to travel only as an interstitial.", "known_errors": "In random cases without a gap, a second search, twice as hard and on another potential, changed the easiest direction's value by 0.03 eV on average (2% of the mean value), and by over 0.1 eV in 4 of 32, and the other direction's by 0.02 eV on average (1% of the mean value), and by over 0.1 eV in 3 of 32. In tests, mostly of metals' grain boundaries, a new search in a cell of about twice the area changed the easiest direction's value by 0.15 eV on average (8% of the mean value), and by over 0.1 eV in 7 of 12, and the other direction's by 0.13 eV on average (6% of the mean value), and by over 0.1 eV in 3 of 11. One ordered boundary or interface at 0 K isn't a real one, which is more disordered and has many routes.", "lab_check": "This sort missed its lab check, of activation energies in metals. Differences between guests in one metal were off by 0.41 eV, or 148% of their measured size. Differences between metals' self-diffusion were off by 0.50 eV, or 54% of their measured size. Most guests' measurements are of the triple product, which includes segregation, and were compared with the route's top over the guest in the perfect crystal. The median of three of our higher-energy boundaries stood for a polycrystal. Each was taken in its easiest direction, though a real polycrystal needs the harder ones too.", "clean_boundary": {"method": "r²SCAN", "crystal": "fcc", "sigma": 7, "disorientation_deg": 38.21, "energy_J_m2": 0.951, "excess_volume_A": 0.25, "work_of_separation_J_m2": 2.79, "roomiest_hole_radius_A": 1.97, "roomiest_hole_radius_in_the_bulk_A": 1.79, "repeat_in_coincidence_cells": 1, "found_by": "A search of 1,609 trials on interatomic potentials, ranked by the learned PET-MAD, varied the grains' slide, the boundary's number of atoms and its repeat, at the crystal's composition. r²SCAN relaxed the lowest candidates, and this is the lowest of those that ended soundly, or the simplest that ties with it."}, "in_the_perfect_crystal": [{"defect": "N on a site", "searched": {"PET-MAD": {"starts": 5, "forms": 1}, "r²SCAN": {"forms": 1}}, "forms": [{"form": "A", "N": {"neighbours_A": {"Cu": [1.88, 1.89, 1.89, 1.89, 1.98]}, "next_atom_beyond_those_A": 3.03, "Voronoi_volume_A3": 9.6, "from_the_nearest_Cu_site_A": 1.63, "Bader_charge_e": -1.16}, "over_the_lowest_form_eV": {"r²SCAN": 0.0}}], "lowest_form_over_the_lowest_state_of_N_here_eV": {"r²SCAN": 0.8, "PBEsol": 0.87, "RPBE": 0.69}}, {"defect": "N as an interstitial", "searched": {"PET-MAD": {"starts": 23, "forms": 2, "paths": 8}, "r²SCAN": {"forms": 2, "paths": 1, "further_tops_looked_at": 3}}, "forms": [{"form": "A", "N": {"neighbours_A": {"Cu": [1.91, 1.91, 1.91, 1.91, 1.91, 1.92]}, "next_atom_beyond_those_A": 3.14, "Voronoi_volume_A3": 7.0, "Bader_charge_e": -1.26}, "over_the_lowest_form_eV": {"r²SCAN": 0.0}}, {"form": "B", "N": {"neighbours_A": {"Cu": [1.81, 1.81, 1.81, 1.82]}, "next_atom_beyond_those_A": 2.98, "Voronoi_volume_A3": 8.7, "Bader_charge_e": -1.09}, "over_the_lowest_form_eV": {"r²SCAN": 1.08}}], "lowest_form_over_the_lowest_state_of_N_here_eV": {"r²SCAN": 0.0, "PBEsol": 0.0, "RPBE": 0.0}, "main_hops": [{"hop": 1, "between_forms": ["A", "B"], "atoms_that_move_A": [["N", 1.55]], "N_at_the_top": {"neighbours_A": {"Cu": [1.81, 1.81, 1.81, 1.82]}, "next_atom_beyond_those_A": 2.98, "Voronoi_volume_A3": 8.7, "Bader_charge_e": -1.09}, "top": "Its higher end, as no barrier was found between the two.", "top_over_its_two_ends_eV": {"r²SCAN": [1.08, 0.0]}, "top_over_the_lowest_form_eV": {"r²SCAN": 1.08}}], "lowest_route_in_any_direction": {"hops_in_a_repeat": 2, "repeat_A": 2.53, "highest_hop": 1, "migration_barrier_eV": {"r²SCAN": 1.08, "PBEsol": 1.08, "RPBE": 0.86}}}], "at_the_boundary": [{"defect": "N on a site", "searched": {"PET-MAD": {"starts": 35, "forms": 19}, "r²SCAN": {"forms": 1}}, "forms": [{"form": "A", "N": {"height_A": 0.49, "neighbours_A": {"Cu": [1.96, 1.99, 2.05, 2.05, 2.05, 2.16]}, "next_atom_beyond_those_A": 2.89, "Voronoi_volume_A3": 9.1, "from_the_nearest_Cu_site_A": 0.76, "Bader_charge_e": -1.16}, "over_the_lowest_form_eV": {"r²SCAN": 0.0}}], "lowest_form_over_the_lowest_state_of_N_here_eV": {"r²SCAN": 0.22, "PBEsol": 0.18, "RPBE": 0.23}}, {"defect": "N as an interstitial", "searched": {"PET-MAD": {"starts": 131, "forms": 30, "paths": 387}, "r²SCAN": {"forms": 8, "paths": 6, "further_tops_looked_at": 6}}, "forms": [{"form": "A", "N": {"height_A": 0.49, "neighbours_A": {"Cu": [1.91, 1.91, 1.92, 1.93, 1.98, 2.0]}, "next_atom_beyond_those_A": 3.13, "Voronoi_volume_A3": 7.6, "Bader_charge_e": -1.24}, "over_the_lowest_form_eV": {"r²SCAN": 0.0}}, {"form": "B", "N": {"height_A": 0.67, "neighbours_A": {"Cu": [1.97, 1.98, 1.98, 2.02, 2.1, 2.11]}, "next_atom_beyond_those_A": 2.44, "Voronoi_volume_A3": 8.2, "Bader_charge_e": -1.2}, "over_the_lowest_form_eV": {"r²SCAN": 0.05}}, {"form": "C", "N": {"height_A": 0.98, "neighbours_A": {"Cu": [1.92, 1.94, 1.95, 1.96, 2.01]}, "next_atom_beyond_those_A": 2.46, "Voronoi_volume_A3": 8.5, "Bader_charge_e": -1.17}, "over_the_lowest_form_eV": {"r²SCAN": 0.07}}, {"form": "D", "N": {"height_A": 1.8, "neighbours_A": {"Cu": [1.93, 1.94, 1.94, 1.97, 1.99, 2.03]}, "next_atom_beyond_those_A": 2.71, "Voronoi_volume_A3": 7.7, "Bader_charge_e": -1.23}, "over_the_lowest_form_eV": {"r²SCAN": 0.13}}, {"form": "E", "N": {"height_A": 1.95, "neighbours_A": {"Cu": [1.93, 1.95, 1.96, 1.96, 1.97]}, "next_atom_beyond_those_A": 2.59, "Voronoi_volume_A3": 8.6, "Bader_charge_e": -1.16}, "over_the_lowest_form_eV": {"r²SCAN": 0.16}}, {"form": "F", "N": {"height_A": 1.0, "neighbours_A": {"Cu": [1.86, 1.87, 1.88, 1.94, 1.99]}, "next_atom_beyond_those_A": 2.84, "Voronoi_volume_A3": 8.4, "Bader_charge_e": -1.18}, "over_the_lowest_form_eV": {"r²SCAN": 0.43}}], "lowest_form_over_the_lowest_state_of_N_here_eV": {"r²SCAN": 0.0, "PBEsol": 0.0, "RPBE": 0.0}, "main_hops": [{"hop": 1, "between_forms": ["E", "D"], "atoms_that_move_A": [["N", 1.93]], "N_at_the_top": {"height_A": 1.85, "neighbours_A": {"Cu": [1.91, 1.91, 2.02, 2.06, 2.2, 2.33]}, "next_atom_beyond_those_A": 2.49, "Voronoi_volume_A3": 8.6, "Bader_charge_e": -1.16}, "top_over_its_two_ends_eV": {"r²SCAN": [0.27, 0.3]}, "top_over_the_lowest_form_eV": {"r²SCAN": 0.43}}, {"hop": 2, "between_forms": ["E", "F"], "atoms_that_move_A": [["N", 1.62]], "N_at_the_top": {"height_A": 1.04, "neighbours_A": {"Cu": [1.86, 1.87, 1.88, 1.99, 2.0]}, "next_atom_beyond_those_A": 2.87, "Voronoi_volume_A3": 8.7, "Bader_charge_e": -1.16}, "top_over_its_two_ends_eV": {"r²SCAN": [0.32, 0.05]}, "top_over_the_lowest_form_eV": {"r²SCAN": 0.48}}, {"hop": 3, "between_forms": ["F", "D"], "atoms_that_move_A": [["N", 1.72]], "N_at_the_top": {"height_A": 1.14, "neighbours_A": {"Cu": [1.86, 1.86, 2.0, 2.01, 2.04]}, "next_atom_beyond_those_A": 2.45, "Voronoi_volume_A3": 8.0, "Bader_charge_e": -1.2}, "top_over_its_two_ends_eV": {"r²SCAN": [0.09, 0.39]}, "top_over_the_lowest_form_eV": {"r²SCAN": 0.52}}], "lowest_route_along_[-111]": {"hops_in_a_repeat": 3, "repeat_A": {"[-111]": 2.06, "[1-45]": 3.86}, "highest_hop": 3, "migration_barrier_eV": {"r²SCAN": 0.52, "PBEsol": 0.54, "RPBE": 0.48}}, "lowest_route_along_[1-45]": {"hops_in_a_repeat": 3, "repeat_A": {"[-111]": 2.06, "[1-45]": 3.86}, "highest_hop": 3, "migration_barrier_eV": {"r²SCAN": 0.52, "PBEsol": 0.54, "RPBE": 0.48}}}], "result": {"in the perfect crystal": {"carried_in_r²SCAN_by": "N as an interstitial", "activation_energy_eV": {"r²SCAN": 1.08, "PBEsol": 1.08, "RPBE": 0.86}}, "along [-111]": {"carried_in_r²SCAN_by": "N as an interstitial", "activation_energy_eV": {"r²SCAN": 0.52, "PBEsol": 0.54, "RPBE": 0.48}}, "along [1-45]": {"carried_in_r²SCAN_by": "N as an interstitial", "activation_energy_eV": {"r²SCAN": 0.52, "PBEsol": 0.54, "RPBE": 0.48}}, "segregation_energy_eV_negative_if_bound": {"r²SCAN": -0.58, "PBEsol": -0.56, "RPBE": -0.46}, "easiest_top_over_the_lowest_state_in_the_perfect_crystal_eV": {"r²SCAN": -0.06, "PBEsol": -0.02, "RPBE": 0.03}, "easiest_direction_less_the_perfect_crystal_eV": {"r²SCAN": -0.56, "PBEsol": -0.54, "RPBE": -0.38}, "agreement": "The methods agree on the sign. In r²SCAN, PBEsol and RPBE the activation energy is lower along the boundary. They span 0.18 eV, or 32% of the largest.", "with_the_segregation_energy_counted": {"about": "That difference plus the segregation energy is the change in the activation energy of the flux of N, while it's dilute and in equilibrium with the perfect crystal. A strongly bound one soon fills its sites, and then gains less.", "easiest_direction_less_the_perfect_crystal_eV": {"r²SCAN": -1.13, "PBEsol": -1.1, "RPBE": -0.83}, "agreement": "The methods agree on the sign. In r²SCAN, PBEsol and RPBE that flux has a lower activation energy along the boundary. They span 0.30 eV, or 27% of the largest."}, "log10_rates": {"about": "The common logarithm of (kT/h) exp(−E/kT), per second, with that activation energy as E. The prefactor is assumed, and entropies and correlation are left out, so it may be off by a few powers of ten.", "at_100_C": {"easiest direction": {"r²SCAN": 5.9, "PBEsol": 5.6, "RPBE": 6.4, "spread": 0.8}, "perfect crystal": {"r²SCAN": -1.7, "PBEsol": -1.7, "RPBE": 1.3, "spread": 3.0}}, "at_400_C": {"easiest direction": {"r²SCAN": 9.3, "PBEsol": 9.1, "RPBE": 9.6, "spread": 0.5}, "perfect crystal": {"r²SCAN": 5.1, "PBEsol": 5.1, "RPBE": 6.7, "spread": 1.6}}}}, "structures": {"of": "N as an interstitial, at the boundary, relaxed in r²SCAN", "cell_A": [[8.2576, -3.8621, 0.0], [8.2576, 7.7243, 0.0], [0.0, 0.0, 24.3917]], "boundary_at_z_A": 12.2, "symbols": "Cu Cu Cu Cu Cu Cu Cu Cu Cu Cu Cu Cu Cu Cu Cu Cu Cu Cu Cu Cu Cu Cu Cu Cu Cu Cu Cu Cu Cu Cu Cu Cu Cu Cu Cu Cu Cu Cu Cu Cu Cu Cu Cu Cu Cu Cu Cu Cu Cu Cu Cu Cu Cu Cu Cu Cu Cu Cu Cu Cu Cu Cu Cu Cu Cu Cu Cu Cu Cu Cu Cu Cu Cu Cu Cu Cu Cu Cu Cu Cu Cu Cu Cu Cu Cu Cu Cu Cu Cu Cu Cu Cu Cu Cu Cu Cu Cu Cu Cu Cu Cu Cu Cu Cu Cu Cu Cu Cu Cu Cu Cu Cu Cu Cu Cu Cu Cu Cu Cu Cu Cu Cu Cu Cu Cu Cu Cu Cu Cu Cu Cu Cu Cu Cu Cu Cu Cu Cu Cu Cu Cu Cu Cu Cu Cu Cu Cu Cu Cu Cu Cu Cu Cu Cu Cu Cu Cu Cu Cu Cu Cu Cu Cu Cu Cu Cu Cu Cu Cu Cu Cu Cu Cu Cu Cu Cu Cu Cu Cu Cu Cu Cu Cu Cu Cu Cu Cu Cu Cu Cu Cu Cu Cu Cu Cu Cu Cu Cu Cu Cu N", "lowest_form_A": [[3.16, 2.96, 0.66], [1.23, 4.42, 1.05], [1.23, 1.7, 1.67], [-0.83, 3.09, 1.84], [2.9, 2.94, 22.71], [2.79, 5.34, 23.58], [-1.18, 4.05, 23.87], [0.8, 2.63, 23.99], [9.36, 2.96, 0.66], [7.43, 4.42, 1.05], [7.43, 1.7, 1.67], [5.36, 3.09, 1.84], [9.1, 2.94, 22.71], [8.98, 5.34, 23.58], [5.01, 4.05, 23.87], [6.99, 2.63, 23.99], [7.29, 6.82, 0.66], [5.36, 8.28, 1.05], [5.36, 5.57, 1.67], [3.3, 6.95, 1.84], [7.03, 6.8, 22.71], [6.92, 9.2, 23.58], [2.94, 7.92, 23.87], [4.93, 6.49, 23.99], [13.49, 6.82, 0.66], [11.56, 8.28, 1.05], [11.56, 5.57, 1.67], [9.49, 6.95, 1.84], [13.23, 6.8, 22.71], [13.11, 9.2, 23.58], [9.14, 7.92, 23.87], [11.12, 6.49, 23.99], [3.3, 4.54, 2.5], [1.26, 5.94, 3.0], [1.22, 3.45, 3.41], [-0.83, 4.78, 3.94], [-0.82, 2.33, 4.37], [3.29, 3.72, 4.89], [1.24, 5.09, 5.36], [1.23, 2.61, 5.81], [-0.83, 3.98, 6.3], [3.29, 5.37, 6.8], [1.23, 6.76, 7.25], [1.24, 4.26, 7.75], [1.23, 1.77, 8.18], [-0.84, 3.14, 8.66], [3.28, 4.57, 9.26], [1.25, 5.98, 9.58], [1.23, 3.35, 10.12], [-0.9, 4.85, 10.45], [-0.83, 2.2, 11.28], [3.37, 3.66, 11.66], [1.5, 5.15, 11.81], [-1.14, 4.77, 12.89], [0.89, 3.31, 13.37], [0.86, 6.03, 13.88], [2.95, 4.63, 14.06], [-1.22, 3.18, 14.76], [0.84, 1.77, 15.24], [0.87, 4.28, 15.66], [2.92, 2.94, 16.15], [2.91, 5.39, 16.6], [-1.21, 4.01, 17.12], [0.85, 2.63, 17.59], [0.85, 5.12, 18.04], [2.91, 3.75, 18.52], [-1.22, 2.36, 19.02], [0.84, 0.96, 19.48], [0.84, 3.47, 19.97], [0.85, 5.96, 20.39], [2.9, 4.59, 20.92], [-1.2, 3.16, 21.46], [0.82, 1.77, 21.8], [0.84, 4.36, 22.34], [9.49, 4.54, 2.49], [7.45, 5.94, 3.0], [7.42, 3.45, 3.41], [5.36, 4.78, 3.94], [5.38, 2.33, 4.37], [9.48, 3.72, 4.88], [7.43, 5.09, 5.35], [7.42, 2.61, 5.8], [5.36, 3.97, 6.31], [9.49, 5.36, 6.78], [7.42, 6.76, 7.25], [7.43, 4.26, 7.73], [7.41, 1.78, 8.16], [5.36, 3.14, 8.72], [9.46, 4.57, 9.22], [7.45, 5.96, 9.6], [7.42, 3.4, 10.1], [5.38, 4.81, 10.52], [5.48, 2.38, 11.4], [9.47, 3.69, 11.66], [7.48, 5.08, 11.8], [5.14, 4.8, 12.88], [7.05, 3.31, 13.27], [7.07, 6.01, 13.88], [9.12, 4.63, 14.04], [4.99, 3.18, 14.7], [7.02, 1.78, 15.22], [7.06, 4.27, 15.63], [9.11, 2.94, 16.16], [9.1, 5.39, 16.59], [4.99, 4.0, 17.1], [7.04, 2.63, 17.58], [7.04, 5.12, 18.02], [9.1, 3.75, 18.52], [4.98, 2.36, 19.01], [7.04, 0.96, 19.48], [7.03, 3.47, 19.96], [7.04, 5.96, 20.39], [9.09, 4.59, 20.92], [4.99, 3.16, 21.45], [7.02, 1.77, 21.8], [7.03, 4.36, 22.33], [7.43, 8.41, 2.49], [5.38, 9.81, 3.0], [5.35, 7.31, 3.41], [3.3, 8.64, 3.94], [3.31, 6.19, 4.37], [7.42, 7.58, 4.88], [5.36, 8.95, 5.35], [5.36, 6.46, 5.8], [3.3, 7.83, 6.3], [7.42, 9.23, 6.78], [5.36, 10.62, 7.24], [5.36, 8.12, 7.72], [5.36, 5.62, 8.18], [3.31, 7.01, 8.7], [7.41, 8.41, 9.2], [5.37, 9.81, 9.59], [5.38, 7.25, 10.07], [3.26, 8.66, 10.5], [3.51, 6.33, 11.43], [7.34, 7.49, 11.69], [5.3, 8.9, 11.78], [3.05, 8.62, 12.87], [5.01, 7.18, 13.33], [5.0, 9.87, 13.87], [7.06, 8.49, 14.08], [2.92, 7.04, 14.72], [4.98, 5.64, 15.24], [5.0, 8.14, 15.65], [7.05, 6.8, 16.16], [7.04, 9.25, 16.61], [2.92, 7.86, 17.1], [4.98, 6.49, 17.58], [4.98, 8.98, 18.04], [7.04, 7.61, 18.53], [2.92, 6.22, 19.01], [4.97, 4.82, 19.47], [4.97, 7.33, 19.97], [4.97, 9.82, 20.39], [7.03, 8.45, 20.92], [2.92, 7.02, 21.46], [4.95, 5.63, 21.8], [4.97, 8.22, 22.34], [13.62, 8.41, 2.49], [11.58, 9.81, 3.0], [11.54, 7.31, 3.41], [9.49, 8.64, 3.94], [9.5, 6.19, 4.37], [13.61, 7.58, 4.88], [11.55, 8.96, 5.36], [11.55, 6.47, 5.8], [9.49, 7.84, 6.3], [13.61, 9.23, 6.79], [11.56, 10.63, 7.26], [11.55, 8.12, 7.73], [11.55, 5.63, 8.16], [9.49, 6.99, 8.68], [13.57, 8.42, 9.22], [11.55, 9.82, 9.59], [11.54, 7.23, 10.1], [9.47, 8.59, 10.5], [9.6, 6.25, 11.42], [13.5, 7.5, 11.68], [11.56, 8.96, 11.78], [9.24, 8.59, 12.86], [11.2, 7.16, 13.25], [11.19, 9.85, 13.88], [13.23, 8.48, 14.08], [9.12, 7.03, 14.72], [11.16, 5.64, 15.21], [11.19, 8.12, 15.64], [13.24, 6.8, 16.17], [13.22, 9.25, 16.59], [9.12, 7.86, 17.11], [11.17, 6.49, 17.58], [11.17, 8.98, 18.02], [13.23, 7.61, 18.53], [9.11, 6.22, 19.01], [11.16, 4.82, 19.48], [11.16, 7.33, 19.96], [11.17, 9.82, 20.39], [13.22, 8.45, 20.92], [9.12, 7.02, 21.45], [11.15, 5.63, 21.8], [11.16, 8.22, 22.33], [0.11, 3.81, 11.71]], "top_of_the_easiest_route_A": [[3.16, 2.96, 0.66], [1.23, 4.42, 1.05], [1.23, 1.7, 1.67], [-0.83, 3.09, 1.84], [2.9, 2.94, 22.71], [2.79, 5.34, 23.58], [-1.18, 4.05, 23.87], [0.8, 2.63, 23.99], [9.36, 2.96, 0.66], [7.43, 4.42, 1.05], [7.43, 1.7, 1.67], [5.36, 3.09, 1.84], [9.1, 2.94, 22.71], [8.98, 5.34, 23.58], [5.01, 4.05, 23.87], [6.99, 2.63, 23.99], [7.29, 6.82, 0.66], [5.36, 8.28, 1.05], [5.36, 5.57, 1.67], [3.3, 6.95, 1.84], [7.03, 6.8, 22.71], [6.92, 9.2, 23.58], [2.94, 7.92, 23.87], [4.93, 6.49, 23.99], [13.49, 6.82, 0.66], [11.56, 8.28, 1.05], [11.56, 5.57, 1.67], [9.49, 6.95, 1.84], [13.23, 6.8, 22.71], [13.11, 9.2, 23.58], [9.14, 7.92, 23.87], [11.12, 6.49, 23.99], [3.31, 4.55, 2.49], [1.26, 5.95, 3.0], [1.24, 3.45, 3.4], [-0.81, 4.78, 3.94], [-0.8, 2.33, 4.38], [3.32, 3.72, 4.87], [1.26, 5.1, 5.34], [1.27, 2.61, 5.8], [-0.79, 3.98, 6.3], [3.33, 5.38, 6.76], [1.27, 6.76, 7.23], [1.28, 4.28, 7.72], [1.3, 1.8, 8.15], [-0.77, 3.14, 8.7], [3.34, 4.6, 9.21], [1.31, 5.96, 9.59], [1.29, 3.44, 10.08], [-0.76, 4.79, 10.52], [-0.74, 2.36, 11.3], [3.28, 3.66, 11.66], [1.32, 5.09, 11.82], [-1.09, 4.78, 12.87], [0.77, 3.26, 13.2], [0.78, 6.02, 13.87], [2.84, 4.62, 14.01], [-1.29, 3.16, 14.69], [0.74, 1.75, 15.17], [0.79, 4.26, 15.59], [2.83, 2.93, 16.13], [2.82, 5.38, 16.58], [-1.27, 3.99, 17.1], [0.78, 2.62, 17.55], [0.78, 5.1, 18.02], [2.85, 3.74, 18.51], [-1.26, 2.36, 19.01], [0.8, 0.96, 19.46], [0.8, 3.46, 19.95], [0.81, 5.95, 20.39], [2.87, 4.58, 20.91], [-1.22, 3.16, 21.45], [0.8, 1.76, 21.8], [0.83, 4.36, 22.33], [9.5, 4.55, 2.49], [7.46, 5.95, 3.0], [7.43, 3.45, 3.41], [5.38, 4.78, 3.94], [5.4, 2.33, 4.37], [9.51, 3.73, 4.88], [7.46, 5.1, 5.35], [7.45, 2.61, 5.8], [5.4, 3.98, 6.29], [9.53, 5.38, 6.78], [7.48, 6.77, 7.28], [7.47, 4.27, 7.71], [7.48, 1.77, 8.16], [5.45, 3.17, 8.67], [9.48, 4.57, 9.19], [7.44, 5.92, 9.62], [7.48, 3.37, 10.07], [5.39, 4.82, 10.51], [5.59, 2.44, 11.36], [9.48, 3.64, 11.64], [7.48, 4.94, 11.85], [5.06, 4.81, 12.86], [6.93, 3.28, 13.36], [6.94, 5.93, 13.95], [9.02, 4.61, 14.06], [4.85, 3.18, 14.69], [6.94, 1.75, 15.24], [6.96, 4.24, 15.68], [9.02, 2.92, 16.16], [9.02, 5.38, 16.59], [4.9, 3.99, 17.1], [6.97, 2.62, 17.6], [6.97, 5.11, 18.04], [9.04, 3.74, 18.52], [4.92, 2.35, 19.01], [6.99, 0.96, 19.47], [6.99, 3.47, 19.97], [7.0, 5.96, 20.39], [9.06, 4.58, 20.91], [4.97, 3.16, 21.45], [7.0, 1.76, 21.8], [7.02, 4.36, 22.34], [7.44, 8.41, 2.5], [5.4, 9.81, 3.0], [5.37, 7.32, 3.41], [3.32, 8.65, 3.94], [3.33, 6.2, 4.36], [7.46, 7.59, 4.89], [5.4, 8.97, 5.35], [5.4, 6.48, 5.8], [3.34, 7.85, 6.29], [7.47, 9.23, 6.81], [5.41, 10.64, 7.25], [5.43, 8.13, 7.72], [5.4, 5.65, 8.15], [3.31, 7.02, 8.65], [7.51, 8.4, 9.3], [5.44, 9.81, 9.57], [5.3, 7.28, 10.03], [3.22, 8.63, 10.49], [3.44, 6.24, 11.35], [6.83, 7.25, 11.93], [5.22, 9.0, 11.77], [2.93, 8.68, 12.86], [4.83, 7.2, 13.32], [4.89, 9.89, 13.88], [6.92, 8.45, 14.15], [2.81, 7.05, 14.71], [4.85, 5.63, 15.24], [4.89, 8.14, 15.66], [6.96, 6.8, 16.19], [6.96, 9.26, 16.6], [2.84, 7.86, 17.1], [4.9, 6.49, 17.59], [4.92, 8.98, 18.03], [6.98, 7.61, 18.53], [2.86, 6.21, 19.01], [4.92, 4.82, 19.47], [4.93, 7.33, 19.96], [4.94, 9.82, 20.39], [7.0, 8.45, 20.92], [2.9, 7.02, 21.45], [4.93, 5.62, 21.8], [4.95, 8.22, 22.34], [13.63, 8.41, 2.49], [11.59, 9.81, 3.0], [11.56, 7.32, 3.41], [9.52, 8.65, 3.94], [9.53, 6.2, 4.37], [13.64, 7.59, 4.88], [11.59, 8.96, 5.37], [11.6, 6.48, 5.81], [9.54, 7.84, 6.31], [13.66, 9.24, 6.79], [11.61, 10.64, 7.24], [11.62, 8.13, 7.77], [11.61, 5.64, 8.17], [9.58, 7.0, 8.69], [13.68, 8.44, 9.24], [11.72, 9.89, 9.59], [11.66, 7.2, 10.15], [9.82, 8.81, 10.46], [9.56, 6.23, 11.31], [13.69, 7.53, 11.65], [11.81, 8.96, 11.82], [9.04, 8.56, 12.8], [11.09, 7.22, 13.25], [11.05, 9.83, 13.83], [13.18, 8.5, 14.02], [9.02, 7.02, 14.71], [11.06, 5.65, 15.21], [11.12, 8.13, 15.62], [13.17, 6.81, 16.16], [13.15, 9.25, 16.58], [9.05, 7.86, 17.09], [11.1, 6.49, 17.57], [11.11, 8.98, 18.01], [13.18, 7.61, 18.52], [9.06, 6.22, 19.0], [11.12, 4.82, 19.47], [11.12, 7.33, 19.95], [11.13, 9.82, 20.39], [13.19, 8.45, 20.92], [9.1, 7.02, 21.44], [11.12, 5.63, 21.8], [11.15, 8.22, 22.33], [0.11, 0.09, 11.05]]}, "run_times": ["search for forms and paths on the learned potential PET-MAD, 18 runs (108 to 201 atoms): 1 to 535 s each on 8 vCPUs (AMD EPYC, AMD EPYC 9755, Intel Xeon).", "search for forms and paths on the learned potential PET-MAD (201 atoms): 6,107 s on 16 vCPUs (AMD EPYC 9755).", "force constants on the learned potential PET-MAD, from which DFT's optimiser starts, 10 runs (200 to 201 atoms): 75 to 216 s each on 8 vCPUs (AMD EPYC 9755).", "r²SCAN relaxations of forms, paths and saddles in the DFT code, 13 runs (200 to 201 atoms): 10 to 106 s each on one H100.", "r²SCAN single point, with a search for lower electronic states, in the DFT code, 14 runs (108 to 201 atoms): 39 to 104 s each on one H100.", "PBEsol stresses of the perfect crystal, for its lattice, in the DFT code (1 atoms): 4 s on 16 vCPUs (AMD EPYC).", "PBEsol single point, with a search for lower electronic states, in the DFT code, 10 runs (108 to 201 atoms): 23 to 57 s each on one H100.", "RPBE stresses of the perfect crystal, for its lattice, in the DFT code (1 atoms): 5 s on 16 vCPUs (AMD EPYC).", "RPBE single point, with a search for lower electronic states, in the DFT code, 10 runs (108 to 201 atoms): 25 to 44 s each on one H100.", "r²SCAN single point, with a search for lower electronic states, in the DFT code (200 atoms): 718 s on 32 vCPUs (AMD EPYC).", "r²SCAN relaxations of forms, paths and saddles in the DFT code, 5 runs (108 to 109 atoms): 190 to 2,265 s each on 8 vCPUs (AMD EPYC 9755).", "r²SCAN single point, with a search for lower electronic states, in the DFT code (108 atoms): 481 s on 16 vCPUs (AMD EPYC)."]}